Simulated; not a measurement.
{"formula": "LaAg2F6", "space_group": "C2/m", "property": "magnetic ground state among collinear orders", "method": {"name": "r²SCAN", "program": "dft", "known_error": "On oxides and halides that come out as metals without a U in our tests, it told rightly whether a magnet has a net moment or is an antiferromagnet in 25 of 44, and gave moments to 32 of 38 that have no magnetic order. Its competing phases and elements may have used any of our builds. Put on one zero, their energies agreed within 0.13 meV per atom in nine of ten, but about one magnetic run in fifty ended in another state."}, "notes": ["The moments are spins alone, and a site's is that within a sphere whose radius is about 0.4 of its atom's shortest bond.", "A label such as F1 counts that element's sites, in the structure's order.", "Without a U, r²SCAN can turn an insulating oxide or halide with moments into a metal.", "r²SCAN can give a metal moments that are too large, or that the real one lacks, and can choose the wrong order."], "caution": "Some of these results are doubtful; see the notes after them.", "structure": {"cell": {"a": 13.498, "b": 4.463, "c": 4.557, "beta": 103.37}, "sites": [["Ag", "4i", 0.2531, 0, 0.6944], ["La", "2a", 0, 0, 0], ["F", "4i", 0.0908, 0, 0.5759], ["F", "4i", 0.1939, 0, 0.1395], ["F", "4i", 0.4155, 0, 0.8415]], "relaxed_in": "r²SCAN", "starting_structure": "a calculated one from the Alexandria database"}, "values": {"magnetic_order": "ferromagnetic", "kind_of_order_is_decided_in_this_method": true, "net_moment_μB_per_formula_unit": 1.0, "magnetisation_T": 0.087, "site_moments_μB": {"Ag": 0.31, "F1": 0.08, "F2": 0.04, "F3": 0.07}, "spin_polarisation_at_fermi_level_percent": -100, "whole_band_gap_of_the_insulating_spin_eV": 3.34, "list_of_orders": [{"order": "parallel spins", "energy_meV_per_magnetic_atom": 0}, {"order": "spins opposed in none of the Ag–Ag pairs at 2.84 Å, all at 3.59 Å, none at 4.46 Å, all at 4.56 Å and all at 6.60 Å", "energy_meV_per_magnetic_atom": 4.6}, {"order": "spins opposed in none of the Ag–Ag pairs at 2.84 Å, none at 3.59 Å, none at 4.46 Å, none at 4.56 Å and all at 6.60 Å", "energy_meV_per_magnetic_atom": 6.2}, {"order": "spins opposed in none of the Ag–Ag pairs at 2.84 Å, all at 3.59 Å, none at 4.46 Å, all at 4.56 Å and none at 6.60 Å", "energy_meV_per_magnetic_atom": 6.2}]}, "ground_state": {"method": "r²SCAN", "program": "dft", "energy_above_hull_meV_per_atom": 88}, "notes_on_the_results": {"notes": ["By their coarse meshes of k-points, the list's energies can be several meV off.", "The polarisation is averaged over about 0.1 eV, and is negative since it favours the minority spin.", "The pairs that F bridges at over 140° are Ag–F–Ag at 4.56 Å (142°).", "This is the lowest state found from 14 collinear starts. The list's distances and energies, per Ag, are from rougher runs with fewer k-points, on the structure relaxed from parallel spins. With the full k-points, and relaxed only where that promised a gain, the best other state lies 4.1 meV per Ag higher. The list leaves out further states, from +9.1 up.", "It is a half-metal, with its gap in the majority spin."]}}